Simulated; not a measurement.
{"formula": "PtAg2Ga8", "space_group": "C2/m", "property": "orbital make-up of the electronic states", "method": {"name": "r²SCAN, with Löwdin's projections of the states", "program": "our DFT code", "known_error": "In our tests on 61 crystals, our DFT code and VASP agreed within 0.05 eV on a centre and 1 point on a share nine times in ten, but another choice of orbitals often changes a share by 10 to 60% of itself, and typically moves a centre by 0.1 eV, or by 0.3 for an early metal's d and 0.7 for a metal's p."}, "notes": ["Our DFT code projects the states on free atoms' orbitals, made orthogonal by Löwdin's method, and our own script averages over energy, so counts and shares are approximate.", "A shell's centre is the mean energy of the middle 80% of its filled states, over all its element's atoms, and its marks are the means around their 10% and 90% points. Its count includes its share of the bonds, so a formally empty shell has one too.", "Energies are from the Fermi level, and states are counted down to −12 eV, or −17 for Ga 4s and Ga 4p. A shell may have gaps between its marks, so its centre is a mean and needn't be a level. Weight in a distant band can pull a mark far out, and the centre too.", "Densities of states are of both spins, and are converged to about 5%, except beside narrow peaks and in dips. Those at the Fermi level are averaged over about 0.1 eV, so beside a steep edge they take in its tail.", "The rest of the states lies in shells that aren't named, such as most elements' outer s, or in no orbital, as between the atoms. Most metals' empty p shells aren't projected on, so their neighbours' counts and shares take in part of that weight.", "These states are calculated without spin–orbit coupling, which would split Pt 5d."], "values": {"filled_shells": {"Pt 5d": {"electrons_per_atom": 8.9, "centre_eV": -4.46, "lower_mark_eV": -6.3, "upper_mark_eV": -2.7}, "Ag 4d": {"electrons_per_atom": 9.7, "centre_eV": -5.61, "lower_mark_eV": -6.6, "upper_mark_eV": -4.4}, "Ga 4s": {"electrons_per_atom": 1.2, "centre_eV": -6.41, "lower_mark_eV": -10.2, "upper_mark_eV": -1.6}, "Ga 4p": {"electrons_per_atom": 2.0, "centre_eV": -4.18, "lower_mark_eV": -8.9, "upper_mark_eV": -0.9}}, "states_at_the_fermi_level_per_eV_per_atom": 0.28, "mean_states_per_eV_per_atom_in_ranges_from_the_fermi_level": {"−1.5 to 0 eV": 0.28, "−0.3 to 0 eV": 0.27, "0 to 0.3 eV": 0.3, "0 to 1.5 eV": 0.33}, "shares_at_the_fermi_level_percent": {"Ga 4p": 60, "Ga 4s": 22, "Pt 5d": 6, "Ag 4d": 4, "the rest": 8}, "states_at_the_fermi_level_per_eV_per_atom_of_its_element": {"Pt 5d": 0.17, "Ag 4d": 0.068, "Ga 4s": 0.086, "Ga 4p": 0.23}}, "structure": {"cell": {"a": 17.028, "b": 4.353, "c": 5.329, "beta": 95.12}, "sites": [["Pt", "2a", 0, 0, 0], ["Ag", "4i", 0.3227, 0, 0.4492], ["Ga", "4i", 0.1316, 0, 0.8033], ["Ga", "4i", 0.122, 0, 0.3081], ["Ga", "4i", 0.2926, 0, 0.9303], ["Ga", "4i", 0.5055, 0, 0.7359]], "relaxed_in": "r²SCAN", "starting_structure": "a calculated one from the Alexandria database"}, "ground_state": {"method": "r²SCAN", "program": "our DFT code", "energy_above_hull_meV_per_atom": 71, "magnetic_order": "none"}, "notes_on_the_results": {"notes": ["Within 1.5 eV of the Fermi level the density of states, per eV and atom and averaged over about 0.1 eV, is highest (0.39) at the lower end of that range. Within 1.5 eV of the Fermi level it is lowest (0.22) at −0.65 eV."]}, "run_times": {"this_property": ["Our DFT code, r²SCAN single point with density of states (11 atoms, 567 k-points, 3,328-point k-mesh for the density of states): 81 s on 16 vCPUs (AMD EPYC)."]}}